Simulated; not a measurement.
{"formula": "La2Ni4InSb3", "space_group": "P-4m2", "property": "band gap", "method": {"name": "HSE06, without phonons or spin–orbit coupling, but for the values that name the coupling", "program": "dft", "known_error": "In our tests HSE06 closed several narrow gaps, of up to 0.3 eV, and an optical one of 0.75 eV. A zero can also be false where the real crystal has a lower symmetry."}, "values": {"band_gap_eV": 0.0, "band_gap_with_spin_orbit_eV": 0.0}, "structure": {"cell": {"a": 4.422, "c": 10.271}, "sites": [["La", "2g", 0, 0.5, 0.2379], ["Ni", "1a", 0, 0, 0], ["Ni", "1b", 0.5, 0.5, 0], ["Ni", "2g", 0, 0.5, 0.6293], ["In", "1c", 0.5, 0.5, 0.5], ["Sb", "1d", 0, 0, 0.5], ["Sb", "2g", 0, 0.5, 0.874]], "relaxed_in": "r²SCAN", "starting_structure": "a calculated one from the Alexandria database"}, "ground_state": {"method": "r²SCAN", "program": "dft", "energy_above_hull_meV_per_atom": 8, "band_gap_eV": 0.0, "band_gap_with_spin_orbit_eV": 0.0, "magnetic_order": "none"}, "notes_on_the_results": {"notes": ["When HSE06 is made self-consistent with spin–orbit coupling, there is still no gap."]}, "run_times": {"this_property": ["HSE06 single point with band energies (10 atoms, 72 k-points, bands at 7 k-points): 35 s on 16 vCPUs (AMD EPYC).", "r²SCAN+SOC single point with band energies (10 atoms, 128 k-points, with a search for the band edges over many further k-points): 50 s on 16 vCPUs (AMD EPYC).", "HSE06+SOC single point with band energies (10 atoms, 72 k-points, bands at 1 k-point): 2.5 min on 32 vCPUs (AMD EPYC).", "Together these used 1.7 vCPU-hours."]}}